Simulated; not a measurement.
{"property": "formation energy and charge levels of a defect in a 2D semiconductor or insulator", "host": "monolayer GaSe (GaSe type)", "formula": "GaSe", "defect": "a vacancy on a site of Ga", "symbol": "v_Ga", "series": ["Atoms on a site of Ga, in monolayer GaSe, with what is put in changing", "Monolayers with a vacancy on the site of a cation, with the host changing"], "method": "Plane-wave PAW DFT in our DFT code, on a free-standing monolayer that repeats only in its plane, with no symmetry and no vibrations. r²SCAN+rVV10 made 91 rough relaxations in a cell of 48 sites at one k-point, from different sites, remade bonds, random moves and net spins, and from the lowest neutral shapes among 120 relaxations in the learned potential PET-MAD and in another. r²SCAN+rVV10 relaxed the lowest few at each charge in the main cell of 144 sites at Γ, and HSE06, which has no dispersion here, relaxed the lowest few of those, and each charge's shape at the next. r²SCAN+rVV10 also tried HSE06's lowest. rev-vdW-DF2 relaxed only r²SCAN+rVV10's lowest, or failing that HSE06's. Each of these three functionals has its own lattice, which is held. Forces were brought under 0.025 eV/Å. The charges from −2 to +2 were tried. The screened hybrid is a single point on HSE06's structure. It is r²SCAN with a share of exact exchange that follows the sheet's calculated screening, from 13% at short range to 100% at long range. Spin–orbit coupling is only in the values that name it, which are single points with any moment along the normal. Each listed charge's lowest state in the main cell was tested by our DFT code's search for lower electronic states. A charged cell is corrected to a lone defect by our own form of the dielectric-slab correction (after Komsa and others, Phys. Rev. X 4, 031044), with r²SCAN+rVV10's static polarisabilities and the far atoms' potentials.", "lab_check_and_known_error": "This kind missed its lab check for levels, sites and ionisation energies, and passed it for the type of doping. The levels were measured by tunnelling in Mo and W dichalcogenides on substrates, while these sheets are free, and are themselves uncertain by 0.1 to 0.35 eV. With spin–orbit shifts added, HSE06's one-electron levels missed 21 measured depths by 0.30 eV on average (14% of the gap, against a mark of 10%), mostly by being shallower, and ordered 87% of clearly different pairs rightly. Its charge transition levels missed 12 by 0.29 eV (15%), the screened hybrid's by 0.27 (14%), and both ordered only 55% rightly. HSE06 had the measured type of doping in 24 of 26 cases, and the site, shape or spin in 10 of 14, some of them measured on thicker crystals, and two hosts' ionisation energies missed by 3% on average. Before doubtful measurements were set aside those were 25 of 29, 10 of 15 and, for three hosts, 6%. No formation energy was checked against a measurement. In r²SCAN+rVV10, and mostly in Mo and W dichalcogenides, a cell about twice as large moved formation energies and levels by 0.02 eV on average (under 1% of the mean energy or gap), though a shallow carrier's can move by 0.2. In that functional VASP repeated 49 formation energies to 0.02 eV on average (0.7% of their mean size), and 99 levels to under 0.01 eV (0.3% of the gap). In 59 cases from across this kind, a search with three times the starts found an HSE06 state that was over 0.1 eV lower (4% of a typical gap) at 10 of 195 charges, by up to 0.85 eV, though at none in a Mo or W dichalcogenide.", "definitions": "A defect counts as named while its guests stay near their sites and no other atom leaves its own by most of a bond. Other defects of the same atoms, such as swaps, weren't searched in full. Charge transition levels are thermodynamic, between the lowest shapes and spins found at each charge, and include the weakly screened energy of charging a sheet in vacuum. Of the band gaps, only the screened hybrid's and G₀W₀'s have that energy too, so a level just beyond another method's edge (a negative depth) can be inside a free sheet's gap. The screened hybrid's depths can be a few tenths of an eV too large, as its gap is mostly wider than G₀W₀'s and lacks spin–orbit coupling. A substrate or a dielectric would narrow the gap, and make donors and acceptors shallower. A carrier spreads over the cell if its mean weight on the outer half of the atoms is over 60% of that on all. A charge that is only such a carrier isn't counted, and a method that doesn't hold a charge has no value for its levels. A defect that is positive at mid-gap acts as a donor, and one that is negative as an acceptor, while a neutral one may still be a deep trap. There two charges are given where a level lies within 0.1 eV, and a neutral defect's spread carrier counts as given up. The screening length is 2π times the in-plane polarisability. One-electron levels are Kohn–Sham eigenvalues above that method's valence band, aligned by the far atoms with no charge correction. They're among the ten bands on either side of the last filled one, less those that spread over the cell. Without spin or spin–orbit coupling each holds two electrons. HSE06's solid reservoirs have r²SCAN+rVV10's cells, which are scaled to its own minimum unless they hold layers, chains or molecules. In a limit that is rich in one of the host's elements, the monolayer sets the other's, and no further compound is considered. A method in which the monolayer is unstable against its elements has no such limits. Heights count from the bent sheet, and nearest atoms are in Å from the defect's middle, with z along the normal. Moments are Hirshfeld's. A small v is a vacancy.", "notes": ["v_Ga(+1) bends or strains the whole cell, so its energy depends on the cell's size.", "v_Ga(-2) ended with another shape in rev-vdW-DF2 than it started with.", "In HSE06 the level to the charge +2 lies well inside the valence band, and isn't listed."], "host_values": {"lattice_constants_Å": {"HSE06": [3.776], "r²SCAN+rVV10": [3.751], "rev-vdW-DF2": [3.793]}, "bonds_in_HSE06_Å": {"Ga–Ga": [2.46], "Ga–Se": [2.47]}, "band_gap_eV": {"HSE06": 2.85, "screened hybrid": 3.74, "r²SCAN+rVV10": 2.59, "rev-vdW-DF2": 1.86, "r²SCAN+rVV10 with spin–orbit coupling": 2.57, "G₀W₀ from r²SCAN, on HSE06's structure": 3.68}, "valence_band_from_the_vacuum_eV": {"HSE06": -6.31, "screened hybrid": -6.79, "r²SCAN+rVV10": -6.08, "rev-vdW-DF2": -6.02, "r²SCAN+rVV10 with spin–orbit coupling": -6.06}, "static_screening_length_in_r²SCAN+rVV10_Å": 37.5, "carriers_trapped_by_the_perfect_sheet": {"about": "In the same cells and methods, the sheet with no defect was searched for a pair of holes or of electrons that traps itself, from joined atoms and broken bonds, and in HSE06 for a single carrier, from a few distortions. A positive depth means that they are lower trapped than in the band, and a negative one that the state is metastable. No barrier to trapping was calculated, and none of this was checked against a measurement.", "states": [{"carriers": "two electrons", "structure_in_HSE06": "One Ga lies 0.44 Å inwards and 0.91 Å sideways from a site of Ga, with 2 Ga at 2.42 and 2.65 Å and 2 Se at 2.49 Å. From it, that site's other neighbours are 1 Se at 3.48 Å. One Ga lies 0.45 Å inwards and 0.92 Å sideways from a site of Ga, with 2 Ga at 2.42 and 2.65 Å and 2 Se at 2.48 and 2.50 Å. From it, that site's other neighbours are 1 Se at 3.50 Å. Those two sites are 4.51 Å apart.", "transition": "(0/-2)", "below_the_conduction_band_eV": {"HSE06": -0.55, "screened hybrid": -0.11, "r²SCAN+rVV10": -0.57}}, {"carriers": "a hole", "structure_in_HSE06": "No bond is made or broken. The largest moment is 0.08 μB, on Se.", "transition": "(+1/0)", "above_the_valence_band_eV": {"HSE06": -0.27, "screened hybrid": 0.17}}, {"carriers": "two holes", "structure_in_HSE06": "Of the host's atoms, these have drawn apart: Ga–Ga from 2.46 to 4.26 Å.", "transition": "(+2/0)", "above_the_valence_band_eV": {"HSE06": -0.57, "screened hybrid": -0.21, "r²SCAN+rVV10": -0.91}}]}, "formation_energy_eV_per_formula_unit": {"HSE06": -1.42, "r²SCAN+rVV10": -1.26, "rev-vdW-DF2": -1.06}}, "formation_energy_when_neutral_eV": {"from solid Ga (Cmce)": {"HSE06": 3.14, "r²SCAN+rVV10": 2.95, "rev-vdW-DF2": 2.62}, "Ga-rich": {"HSE06": 3.14, "r²SCAN+rVV10": 2.95, "rev-vdW-DF2": 2.62}, "Se-rich": {"HSE06": 1.73, "r²SCAN+rVV10": 1.69, "rev-vdW-DF2": 1.56}}, "charge_with_the_Fermi_level_at_mid_gap": {"HSE06": "-1", "screened hybrid": "-1", "r²SCAN+rVV10": "-1", "rev-vdW-DF2": "-1"}, "charges_stable_within_the_gap": {"HSE06": [1, 0, -1], "screened hybrid": [1, 0, -1, -2]}, "charge_transition_levels": [{"transition": "(+1/0)", "from_the_vacuum_eV": {"HSE06": -5.59, "screened hybrid": -5.76, "r²SCAN+rVV10": -5.87, "rev-vdW-DF2": -5.89, "r²SCAN+rVV10 with spin–orbit coupling": -5.88}, "above_the_valence_band_eV": {"HSE06": 0.72, "screened hybrid": 1.03, "r²SCAN+rVV10": 0.21, "rev-vdW-DF2": 0.12, "r²SCAN+rVV10 with spin–orbit coupling": 0.17}, "below_the_conduction_band_eV": {"HSE06": 2.12, "screened hybrid": 2.7, "r²SCAN+rVV10": 2.38, "rev-vdW-DF2": 1.74, "r²SCAN+rVV10 with spin–orbit coupling": 2.39}}, {"transition": "(0/-1)", "from_the_vacuum_eV": {"HSE06": -5.54, "screened hybrid": -5.6, "r²SCAN+rVV10": -5.39, "rev-vdW-DF2": -5.36, "r²SCAN+rVV10 with spin–orbit coupling": -5.38}, "above_the_valence_band_eV": {"HSE06": 0.78, "screened hybrid": 1.19, "r²SCAN+rVV10": 0.69, "rev-vdW-DF2": 0.65, "r²SCAN+rVV10 with spin–orbit coupling": 0.68}, "below_the_conduction_band_eV": {"HSE06": 2.07, "screened hybrid": 2.55, "r²SCAN+rVV10": 1.9, "rev-vdW-DF2": 1.21, "r²SCAN+rVV10 with spin–orbit coupling": 1.89}}, {"transition": "(-1/-2)", "from_the_vacuum_eV": {"HSE06": -3.11, "screened hybrid": -3.26, "r²SCAN+rVV10": -3.17, "rev-vdW-DF2": -3.44, "r²SCAN+rVV10 with spin–orbit coupling": -3.17}, "above_the_valence_band_eV": {"HSE06": 3.2, "screened hybrid": 3.53, "r²SCAN+rVV10": 2.91, "rev-vdW-DF2": 2.58, "r²SCAN+rVV10 with spin–orbit coupling": 2.89}, "below_the_conduction_band_eV": {"HSE06": -0.35, "screened hybrid": 0.21, "r²SCAN+rVV10": -0.32, "rev-vdW-DF2": -0.72, "r²SCAN+rVV10 with spin–orbit coupling": -0.32}}], "agreement_of_the_methods": "HSE06, r²SCAN+rVV10 and rev-vdW-DF2 agree on the sign of the formation energy from the elements, and span 0.52 eV, or 17% of the largest. HSE06, screened hybrid, r²SCAN+rVV10 and rev-vdW-DF2 agree on its charge at mid-gap. From the vacuum, the 4 functionals' (+1/0) levels span 0.30 eV, or 11% of HSE06's gap. From the vacuum, the 4 functionals' (0/-1) levels span 0.24 eV, or 8% of HSE06's gap. From the vacuum, the 4 functionals' (-1/-2) levels span 0.33 eV, or 12% of HSE06's gap.", "states": [{"charge": 1, "method": "HSE06", "net_spin_μB": 0, "structure": "One Se lies 1.15 Å inwards and 0.65 Å sideways from a site of Se, with 3 Ga at 2.51 (×2) and 2.57 Å. One Se lies 1.54 Å inwards and 0.57 Å sideways from a site of Se, with 3 Ga at 2.33, 2.49 and 2.69 Å. A site of Ga is empty, and around it Ga–Se is 4.61 Å, against 4.22 Å in the perfect sheet. Of the host's atoms, these have drawn apart: Ga–Ga from 2.46 to 3.55 Å. The sheet bends by 0.5 Å across the cell.", "Bader_charges_e": ["Se -0.73", "Se -0.78"], "one_electron_levels_in_the_gap_eV": {"HSE06": ["0.21: filled, 76% on Se, 24% on Ga", "2.53: empty, 62% on Ga, 38% on Se", "2.56: empty, 54% on Ga, 46% on Se", "2.73: empty, 51% on Ga, 49% on Se"], "r²SCAN+rVV10 with spin–orbit coupling": ["0.28 (×2): filled", "2.05 (×2): empty", "2.16 (×2): empty", "2.27 (×2): empty", "2.41 (×2): empty", "2.48 (×2): empty"]}, "charge_correction_eV": 0.73, "nearest_atoms": ["Se -0.72 1.34 -1.08", "Se 1.08 -1.85 -0.91", "Ga 1.16 -3.79 -2.20", "Ga 1.15 -3.05 1.28", "Ga -0.77 0.33 1.22", "Ga 1.14 2.98 -0.71", "Ga -2.68 2.99 -0.84", "Se -2.71 -1.23 -2.67", "Ga 3.20 -0.21 -0.83", "Se 1.04 -0.94 2.47", "Se 1.07 5.05 -2.08", "Se -2.55 5.10 -2.15", "Se 2.88 1.87 -2.08", "Se -4.43 2.05 -2.30", "Se 4.85 -1.23 -2.31", "Ga -2.75 -3.31 -1.62", "Ga 3.16 -0.03 1.60", "Ga -4.49 -0.25 -1.41", "Se -2.53 -1.16 2.01"], "next_states_found": [{"higher_by_eV": {"HSE06": 0.73}, "net_spin_μB": 2, "structure": "One Se lies 1.32 Å sideways from a site of Ga, with 3 Ga at 2.50 and 2.68 (×2) Å. From it, that site's other neighbours are 2 Se at 3.28 and 3.32 Å. A site of Se is empty, and around it Ga–Ga is 3.90 Å, against 3.78 Å in the perfect sheet. Those two sites are 2.47 Å apart. The sheet bends by 0.2 Å across the cell."}, {"higher_by_eV": {"HSE06": 0.96}, "net_spin_μB": 2, "structure": "A site of Ga is empty, and around it Ga–Se is 2.70 (×2) and 3.93 Å, against 4.22 Å in the perfect sheet and Se–Se is 3.15 and 3.61 (×2) Å, against 3.78 Å in the perfect sheet. Of the host's atoms, these have drawn together: Ga–Se from 4.22 to 2.70 Å (×2). The sheet bends by 0.2 Å across the cell."}]}, {"charge": 0, "method": "HSE06", "net_spin_μB": 1, "structure": "One Se lies 1.10 Å inwards and 0.65 Å sideways from a site of Se, with 3 Ga at 2.53 (×2) and 2.58 Å. A site of Ga is empty, and around it Ga–Se is 4.28 Å, against 4.22 Å in the perfect sheet and Se–Se is 3.80 Å, against 3.78 Å in the perfect sheet. Those two sites are 2.47 Å apart. The sheet bends by 0.3 Å across the cell.", "largest_moments_μB": ["Se 0.56", "Se 0.14"], "Bader_charges_e": ["Se -0.72"], "one_electron_levels_in_the_gap_eV": {"HSE06": ["0.10: up, filled, 67% on Se, 33% on Ga", "2.83: up, empty, 54% on Se, 46% on Ga", "0.04: down, filled, 65% on Se, 35% on Ga", "0.23: down, filled, 75% on Se, 25% on Ga", "0.56: down, empty, 86% on Se, 14% on Ga", "2.84: down, empty, 54% on Se, 46% on Ga"], "r²SCAN+rVV10 with spin–orbit coupling": ["0.03 (×4): filled", "0.15: filled", "0.24: empty", "2.37 (×2): empty"]}, "nearest_atoms": ["Se 0.24 -0.18 1.22", "Ga -0.70 0.43 -1.05", "Se -1.08 2.82 2.48", "Se -2.96 -0.48 2.46", "Ga 0.74 -2.63 0.86", "Ga 2.63 0.71 0.91", "Se 4.43 -0.45 2.18", "Se 2.62 -3.59 2.18", "Se 2.69 2.72 2.31", "Se -0.98 -3.69 2.28", "Ga 0.73 3.90 1.34", "Ga -4.84 0.66 1.41", "Ga -2.92 3.92 1.45", "Ga -2.96 -2.64 1.28"], "next_states_found": [{"higher_by_eV": {"HSE06": 0.19}, "net_spin_μB": 1, "structure": "A site of Ga is empty, and around it Ga–Se is 2.70 (×2) and 3.84 Å, against 4.22 Å in the perfect sheet and Se–Se is 3.23, 3.59 and 3.63 Å, against 3.78 Å in the perfect sheet. Of the host's atoms, these have drawn together: Ga–Se from 4.22 to 2.69 Å and Ga–Se from 4.22 to 2.70 Å. The sheet bends by 0.2 Å across the cell."}, {"higher_by_eV": {"HSE06": 0.54}, "net_spin_μB": 1, "structure": "One Se lies 1.15 Å inwards and 0.67 Å sideways from a site of Se, with 3 Ga at 2.50, 2.53 and 2.56 Å. One Se lies 1.44 Å inwards and 0.57 Å sideways from a site of Se, with 3 Ga at 2.42, 2.46 and 2.58 Å. A site of Ga is empty, and around it Ga–Se is 4.65 Å, against 4.22 Å in the perfect sheet. Of the host's atoms, these have drawn apart: Ga–Ga from 2.46 to 3.06 Å. The sheet bends by 0.5 Å across the cell."}]}, {"charge": -1, "method": "HSE06", "net_spin_μB": 0, "structure": "One Se lies 1.06 Å inwards and 0.59 Å sideways from a site of Se, with 3 Ga at 2.51 (×2) and 2.53 Å. A site of Ga is empty, and around it Ga–Se is 4.25 Å, against 4.22 Å in the perfect sheet and Se–Se is 3.89 Å, against 3.78 Å in the perfect sheet. Those two sites are 2.47 Å apart. The sheet bends by 0.3 Å across the cell.", "Bader_charges_e": ["Se -0.70"], "one_electron_levels_in_the_gap_eV": {"HSE06": ["0.12 (×2): filled, 65% on Se, 35% on Ga", "0.30: filled, 74% on Se, 26% on Ga", "0.36: filled, 82% on Se, 18% on Ga"], "r²SCAN+rVV10 with spin–orbit coupling": ["0.13 (×4): filled", "0.35 (×2): filled", "0.46 (×2): filled", "2.46 (×2): empty"]}, "charge_correction_eV": 0.73, "nearest_atoms": ["Se 0.29 -0.17 1.31", "Ga -0.73 0.42 -0.93", "Ga 0.70 -2.61 0.92", "Ga 2.61 0.70 0.92", "Se -1.05 2.85 2.53", "Se -2.99 -0.52 2.54", "Se 4.42 -0.45 2.19", "Se 2.60 -3.60 2.19", "Se -1.02 -3.70 2.32", "Se 2.69 2.73 2.32", "Ga -2.90 3.88 1.51", "Ga -4.81 0.57 1.51", "Ga -3.03 -2.59 1.39", "Se -2.80 -0.44 -1.95", "Ga 0.72 3.92 1.38", "Se -1.02 2.64 -1.95"], "next_states_found": [{"higher_by_eV": {"HSE06": 0.19}, "net_spin_μB": 0, "structure": "A site of Ga is empty, and around it Ga–Se is 2.73 (×2) and 3.90 Å, against 4.22 Å in the perfect sheet and Se–Se is 3.23 and 3.64 (×2) Å, against 3.78 Å in the perfect sheet. Of the host's atoms, these have drawn together: Ga–Se from 4.22 to 2.72 Å and Ga–Se from 4.22 to 2.73 Å. The sheet bends by 0.2 Å across the cell."}, {"higher_by_eV": {"HSE06": 0.46}, "net_spin_μB": 0, "structure": "A site of Ga is empty, and around it Ga–Se is 4.63 and 4.71 (×2) Å, against 4.22 Å in the perfect sheet and Se–Se is 3.62 (×2) and 3.64 Å, against 3.78 Å in the perfect sheet."}]}, {"charge": -2, "method": "HSE06", "net_spin_μB": 1, "structure": "A site of Ga is empty, and around it Ga–Se is 3.94 (×2) and 3.95 Å, against 4.22 Å in the perfect sheet and Se–Se is 3.67 Å, against 3.78 Å in the perfect sheet.", "largest_moments_μB": ["Ga 0.44", "Se 0.13", "Se 0.13", "Se 0.13"], "one_electron_levels_in_the_gap_eV": {"HSE06": ["0.10: up, filled, 61% on Se, 39% on Ga", "0.20 (×2): up, filled, 66% on Se, 34% on Ga", "0.46 (×2): up, filled, 83% on Se, 17% on Ga", "1.12: up, filled, 60% on Se, 40% on Ga", "0.20 (×3): down, filled, 65% on Se, 35% on Ga", "0.51 (×2): down, filled, 84% on Se, 16% on Ga", "2.41: down, empty, 52% on Se, 48% on Ga"], "r²SCAN+rVV10 with spin–orbit coupling": ["0.07: filled", "0.13: filled", "0.24 (×3): filled", "0.26: filled", "0.51 (×2): filled", "0.56 (×2): filled", "1.20: filled", "1.96: empty"]}, "charge_correction_eV": 2.95, "nearest_atoms": ["Ga 0.00 0.00 0.97", "Se 0.00 2.12 -2.34", "Se 1.84 -1.06 -2.35", "Se -1.84 -1.06 -2.35", "Ga 3.70 -0.05 -1.31", "Ga -3.70 -0.06 -1.31", "Ga 1.90 -3.18 -1.31", "Ga -1.90 -3.18 -1.31", "Ga -1.80 3.23 -1.31", "Ga 1.80 3.23 -1.31"]}], "lowest_neutral_shapes_of_the_search": [{"method": "r²SCAN+rVV10, roughly, in the small cell", "above_the_lowest_eV": 0.0, "net_spin_μB": 1, "structure": "One Se lies 1.08 Å inwards and 0.65 Å sideways from a site of Se, with 3 Ga at 2.52 (×2) and 2.54 Å. A site of Ga is empty, and around it Ga–Se is 4.14 and 4.19 Å, against 4.19 Å in the perfect sheet and Se–Se is 3.75 Å, against 3.75 Å in the perfect sheet. Those two sites are 2.46 Å apart."}, {"method": "r²SCAN+rVV10, roughly, in the small cell", "above_the_lowest_eV": 0.1, "net_spin_μB": 1, "structure": "A site of Ga is empty, and around it Ga–Se is 2.72, 2.74 and 3.87 Å, against 4.19 Å in the perfect sheet and Se–Se is 3.21 and 3.56 (×2) Å, against 3.75 Å in the perfect sheet. Of the host's atoms, these have drawn together: Ga–Se from 4.19 to 2.72 Å and Ga–Se from 4.19 to 2.74 Å. The sheet bends by 0.1 Å across the cell."}, {"method": "r²SCAN+rVV10, roughly, in the small cell", "above_the_lowest_eV": 0.18, "net_spin_μB": 1, "structure": "One Ga lies 1.21 Å inwards from a site of Ga, with 6 Se at 2.74 (×2) and 2.75 (×4) Å. A site of Ga is empty, and around it Se–Se is 3.35 and 3.38 (×2) Å, against 3.75 Å in the perfect sheet. Those two sites are 2.44 Å apart, one above the other."}, {"method": "r²SCAN+rVV10, roughly, in the small cell", "above_the_lowest_eV": 0.52, "net_spin_μB": 1, "structure": "A site of Ga is empty, and around it Ga–Se is 4.36, 4.48 and 4.62 Å, against 4.19 Å in the perfect sheet and Se–Se is 3.47, 3.49 and 3.51 Å, against 3.75 Å in the perfect sheet."}], "run_times": ["r²SCAN+rVV10 single point in our DFT code (48 atoms): 17 s on 4 vCPUs (AMD EPYC).", "r²SCAN+rVV10 rough relaxations of the search, up to eight in turn, in our DFT code, 17 runs (47 atoms): 85 to 2,416 s each on 4 vCPUs (AMD EPYC, Intel Xeon).", "relaxations with a learned potential, and not DFT (47 atoms): 9 s on one shared H100.", "relaxations with the learned potential PET-MAD, and not DFT (47 atoms): 71 s on 16 vCPUs (Intel Xeon).", "r²SCAN+rVV10 single point in our DFT code, 7 runs (143 to 144 atoms): 64 to 190 s each on 16 vCPUs (AMD EPYC).", "r²SCAN+rVV10 relaxation in our DFT code, 16 runs (143 atoms): 115 to 698 s each on 16 vCPUs (AMD EPYC, Intel Xeon).", "HSE06 single point in our DFT code (144 atoms): 14 s on one H200.", "HSE06 relaxation in our DFT code, 13 runs (143 atoms): 14 to 48 s each on one H200.", "HSE06 relaxation in our DFT code, 4 runs (143 atoms): 425 to 1,251 s each on 16 vCPUs (AMD EPYC, Intel Xeon).", "HSE06 search for a lower electronic state in our DFT code, 3 runs (143 atoms): 39 to 53 s each on one H200.", "r²SCAN+rVV10 search for a lower electronic state in our DFT code, 6 runs (143 atoms): 245 to 497 s each on 16 vCPUs (AMD EPYC, Intel Xeon).", "screened hybrid single point in our DFT code (144 atoms): 48 s on one H200.", "screened hybrid single point with a search for a lower electronic state in our DFT code, 4 runs (143 atoms): 57 to 175 s each on one H200.", "rev-vdW-DF2 single point in our DFT code (144 atoms): 47 s on 16 vCPUs (AMD EPYC).", "rev-vdW-DF2 relaxation with a search for a lower electronic state in our DFT code, 5 runs (143 atoms): 140 to 432 s each on 16 vCPUs (AMD EPYC, Intel Xeon).", "r²SCAN+rVV10 spin–orbit single point in our DFT code (144 atoms): 16 s on one H200.", "r²SCAN+rVV10 spin–orbit single point with a search for a lower electronic state in our DFT code, 4 runs (143 atoms): 16 to 53 s each on one H200.", "HSE06 search for a lower electronic state in our DFT code, 2 runs (143 atoms): 43 to 50 s each on one H100.", "screened hybrid single point with a search for a lower electronic state in our DFT code (143 atoms): 157 s on one H100.", "r²SCAN+rVV10 spin–orbit single point with a search for a lower electronic state in our DFT code (143 atoms): 46 s on one H100."]}